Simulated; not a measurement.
{"formula": "HfZrS4", "space_group": "C2/m", "property": "infrared spectrum", "method": {"name": "r²SCAN+rVV10, from the harmonic vibrations at Γ and the Born charges, with the response to a field in r²SCAN", "program": "dft", "known_error": "In our tests of r²SCAN on 200 measured infrared and Raman lines of 41 crystals, half of the frequencies were within 1.6% and nine in ten within 7%, soft ones worst, but no intensity was compared with a measurement."}, "notes": ["By symmetry, the optical modes are 4Ag + 2Bg, seen in Raman spectra alone; and 3Au + 6Bu, seen in infrared spectra alone.", "Only a few kinds of bond are examined in naming a mode's motion, so it may also stretch others.", "The lines are at their harmonic, transverse frequencies. Stability away from Γ wasn't calculated. Intensities are areas, averaged over directions and for a mole of the formula as it's written. A relative one has the largest as 100, and is null where symmetry forbids the line. Brackets give the direction of the field that is absorbed. Only the main shares of the kinetic energy are given.", "The values leave out spin–orbit coupling.", "The remaining notes are on the crystal's structure and ground state.", "The gap in r²SCAN+rVV10 is typically 20 to 30% too narrow, by our tests."], "values": {"infrared_active_lines": 9, "strongest_line_cm-1": 158, "its_intensity_km_per_mol": 2087, "total_intensity_km_per_mol": 4357, "highest_polar_longitudinal_frequency_cm-1": 342, "lines": [{"frequency_cm-1": 60, "symmetry": "Bu (⊥ b)", "relative_intensity": 0, "raman_active": false, "kinetic_energy": "Zr 49%, Hf 38%"}, {"frequency_cm-1": 94, "symmetry": "Au (∥ b)", "relative_intensity": 0, "raman_active": false, "kinetic_energy": "Zr 51%, Hf 43%"}, {"frequency_cm-1": 153, "symmetry": "Bu (⊥ b)", "relative_intensity": 73, "raman_active": false, "kinetic_energy": "S 63%, Hf 37%", "motion": "stretches Hf–S and Zr–S"}, {"frequency_cm-1": 158, "symmetry": "Au (∥ b)", "relative_intensity": 100, "raman_active": false, "kinetic_energy": "S 65%, Zr 24%", "motion": "stretches Zr–S and Hf–S"}, {"frequency_cm-1": 176, "symmetry": "Bu (⊥ b)", "relative_intensity": 24, "raman_active": false, "kinetic_energy": "Zr 54%, S 38%"}, {"frequency_cm-1": 207, "symmetry": "Au (∥ b)", "relative_intensity": 0, "raman_active": false, "kinetic_energy": "S 97%", "motion": "stretches Hf–S and Zr–S"}, {"frequency_cm-1": 248, "symmetry": "Bg", "relative_intensity": null, "raman_active": true, "kinetic_energy": "S 100%", "motion": "stretches Zr–S"}, {"frequency_cm-1": 259, "symmetry": "Ag", "relative_intensity": null, "raman_active": true, "kinetic_energy": "S 100%"}, {"frequency_cm-1": 259, "symmetry": "Bg", "relative_intensity": null, "raman_active": true, "kinetic_energy": "S 100%", "motion": "stretches Hf–S"}, {"frequency_cm-1": 264, "symmetry": "Bu (⊥ b)", "relative_intensity": 0, "raman_active": false, "kinetic_energy": "S 86%", "motion": "stretches Hf–S"}, {"frequency_cm-1": 284, "symmetry": "Ag", "relative_intensity": null, "raman_active": true, "kinetic_energy": "S 100%"}, {"frequency_cm-1": 310, "symmetry": "Bu (⊥ b)", "relative_intensity": 3, "raman_active": false, "kinetic_energy": "S 73%, Zr 16%", "motion": "stretches Zr–S and Hf–S"}, {"frequency_cm-1": 320, "symmetry": "Bu (⊥ b)", "relative_intensity": 7, "raman_active": false, "kinetic_energy": "S 63%, Zr 28%", "motion": "stretches Zr–S"}, {"frequency_cm-1": 328, "symmetry": "Ag", "relative_intensity": null, "raman_active": true, "kinetic_energy": "S 100%", "motion": "stretches Zr–S"}, {"frequency_cm-1": 332, "symmetry": "Ag", "relative_intensity": null, "raman_active": true, "kinetic_energy": "S 100%", "motion": "stretches Hf–S"}]}, "structure": {"cell": {"a": 12.184, "b": 3.655, "c": 6.333, "beta": 99.98}, "sites": [["Hf", "2a", 0, 0, 0], ["Zr", "2d", 0, 0.5, 0.5], ["S", "4i", 0.1201, 0, 0.3706], ["S", "4i", 0.3804, 0, 0.1241]], "relaxed_in": "r²SCAN+rVV10", "starting_structure": "a calculated one from the Alexandria database"}, "ground_state": {"method": "r²SCAN+rVV10", "program": "dft", "energy_above_hull_meV_per_atom": 8, "magnetic_order": "none"}, "notes_on_the_results": {"notes": ["The Born charges, as means over directions and each element's atoms, are 4.95 for Hf, 5.25 for Zr and −2.55 for S. A line's dipole needn't follow from the mean Born charges, since their principal values run from 1.87 to 6.51 for Hf, from 2.02 to 6.88 for Zr and from −3.40 to −0.97 for S."]}, "run_times": {"this_property": ["r²SCAN+rVV10 finite-difference Γ-point phonons with their ground state (6 atoms, 160 k-points): 32 s on 16 vCPUs (AMD EPYC).", "r²SCAN DFPT permittivity and Born charges with their ground state (6 atoms, 160 k-points, further k-points of its own for the field's response): 31 s on 16 vCPUs (AMD EPYC).", "Together these used 17 vCPU-minutes."]}}